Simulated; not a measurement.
{"formula": "K3NbO2S2", "space_group": "Fmm2", "property": "spin–orbit splittings at the band edges", "method": {"name": "r²SCAN with spin–orbit coupling", "program": "dft", "known_error": "In our tests on 11 semiconductors with no atom heavier than tellurium, r²SCAN's split-off energies were typically 5% under the measured ones (in Carrier and Wei, arXiv:cond-mat/0403409), while its gaps are usually too narrow, and its spin splittings have had only one test against measurement (Sakano et al., arXiv:1205.3005)."}, "notes": ["The bands, and so the gap, were made self-consistent with spin–orbit coupling, with no atom moved.", "Coordinates of k are in the reciprocal axes of the conventional cell.", "The remaining notes are on the crystal's structure and ground state.", "The gap in r²SCAN+rVV10 is typically 20 to 30% too narrow, by our tests."], "caution": "The crystal's structure or ground state is in some doubt; see the notes after the results.", "values": {"r²SCAN_gap_without_the_coupling_eV": 3.44, "r²SCAN_gap_with_the_coupling_eV": 3.44, "valence_top_at": "zone-boundary point k = (0, 1, 0)", "conduction_bottom_at": "near k = (0, 0, 0.5)", "valence_spin_splitting_meV": 0, "valence_spin_splitting_coefficient_α_eV_Å": "under 0.05", "conduction_spin_splitting_meV": 0}, "structure": {"cell": {"a": 9.75, "b": 10.279, "c": 7.901}, "sites": [["K", "4a", 0, 0, 0], ["K", "8b", 0.25, 0.25, 0.3316], ["Nb", "4a", 0, 0, 0.4428], ["O", "8d", 0.1484, 0, 0.3073], ["S", "8c", 0, 0.1925, 0.6021]], "relaxed_in": "r²SCAN+rVV10", "starting_structure": "a calculated one, made by putting other elements into a structure from the Materials Project or the Crystallography Open Database and relaxing it with the learned potential PET-OMat"}, "ground_state": {"method": "r²SCAN+rVV10", "program": "dft", "energy_above_hull_meV_per_atom": 36, "magnetic_order": "none"}, "notes_on_the_results": {"notes": ["Without the coupling, neither edge is a threefold level that lies clear of the other bands, so no split-off energy is given.", "Spins at the valence edge: the band's two branches lie within 1 meV of each other. Near the zone-boundary point k = (0, 1, 0) they have no splitting that is linear in k, or one with a coefficient under 0.05 eV Å. The fit gives about 0.014, which is too small to be resolved here.", "Spins at the conduction edge: the band's two branches lie within 1 meV of each other. The edge is a valley away from the k-points at which time reversal makes them meet, so it has no linear coefficient. Of such points the band comes nearest to the edge at the zone-boundary point k = (0, 0, 1), 61 meV higher, near which its branches part by 2αk, with α of 0.06 eV Å along [0 1 0] and next to nothing across it.", "The remaining notes are on the crystal's structure and ground state.", "The crystal's relaxation moved far from the starting structure."]}, "run_times": {"this_property": ["r²SCAN single point, 2 runs (8 atoms): 10 s (4×4×4 k-mesh) and 15 s (6×6×6 k-mesh) on 4 vCPUs (Intel Xeon).", "r²SCAN single point with band energies, 2 runs (8 atoms, 4×4×4 k-mesh): 11 s (bands at 15 k-points) and 19 s (bands at 67 k-points) on 4 vCPUs (Intel Xeon).", "r²SCAN+SOC single point with band energies (8 atoms, 4×4×4 k-mesh, with a search for the band edges over many further k-points): 17 s on 16 vCPUs (Intel Xeon).", "Together these used 8.2 vCPU-minutes."]}}